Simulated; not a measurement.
{"formula": "CrSeBr", "space_group": "Pmmn", "property": "relaxed structure and formation energy", "method": {"name": "r²SCAN+rVV10", "program": "dft", "known_error": "On layered crystals in our tests, it missed measured formation enthalpies by 0.08 eV per atom and volumes by 1.9% on average. Its competing phases and elements may have used any of our builds. Put on one zero, their energies agreed within 0.13 meV per atom in nine of ten, but about one magnetic run in fifty ended in another state."}, "notes": ["A learned potential took the relaxation's first steps, and DFT finished it. No distortion of lower symmetry was looked for, except any that an order of spins or orbitals brings, so the crystal may be unstable against one.", "The hull is built from a list of measured and predicted phases of these elements, in the same method. Most of those were relaxed by a learned potential and then loosely by DFT, which in a few left the potential's cell as it was.", "In our tests the cohesive energies of 22 transition metals missed by 0.4 eV per atom on average, and a compound carries its elements' errors in proportion.", "Without a U, the gap in r²SCAN+rVV10 of a compound with moments on an open d shell can be several times too narrow.", "r²SCAN+rVV10 can choose the wrong magnetic order, or give one to a crystal that really has none."], "caution": "Some of these results are doubtful; see the notes after them.", "values": {"formation_energy_eV_per_atom": -0.942, "energy_above_hull_meV_per_atom": 9, "cohesive_energy_eV_per_atom": 3.59, "band_gap_eV": 0.51, "gap_is_direct": false, "least_direct_gap_eV": 0.56, "density_g_per_cm3": 4.94, "volume_Å3_per_atom": 23.61, "magnetic_order": "ferromagnetic", "kind_of_order_is_decided_in_this_method": false, "net_moment_μB_per_formula_unit": 3.0, "dimensions_of_bonding": 2, "is_polar": false, "nearest_neighbours_Å": {"Cr–Br": 2.51, "Cr–Se": 2.51}, "neighbours": {"Cr": "4 Se (2 at 2.51 and 2 at 2.55 Å) and 2 Br at 2.51 Å [CrSe₄Br₂ octahedron, angles 84 to 96°]", "Se": "4 Cr (2 at 2.51 and 2 at 2.55 Å)", "Br": "2 Cr at 2.51 Å (92° apart)"}, "shortest_distances_of_other_pairs_Å": {"Cr–Cr": 3.61}, "lowest_mixture_of_other_formulas": [{"formula": "Cr2Se3", "space_group": "R-3", "share_of_atoms": 0.556, "formation_energy_eV_per_atom": -0.834, "structure_is_from": "the Materials Project"}, {"formula": "CrBr3", "space_group": "R-3", "share_of_atoms": 0.444, "formation_energy_eV_per_atom": -1.077, "structure_is_from": "the Materials Project"}], "energy_above_that_mixture_meV_per_atom": 0}, "structure": {"origin_choice": 2, "cell": {"a": 3.613, "b": 5.032, "c": 7.791}, "sites": [["Cr", "2a", 0.25, 0.25, 0.1367], ["Se", "2b", 0.25, 0.75, 0.0866], ["Br", "2b", 0.25, 0.75, 0.639]], "relaxed_in": "r²SCAN+rVV10", "before_relaxation": {"source": "a calculated one, made by putting other elements into a structure from the Materials Project or the Crystallography Open Database and relaxing it with the learned potential PET-OMat", "space_group": "Pmmn", "origin_choice": 2, "cell": {"a": 3.633, "b": 5.045, "c": 8.899}, "sites": [["Cr", "2a", 0.25, 0.25, 0.1234], ["Se", "2b", 0.25, 0.75, 0.0716], ["Br", "2b", 0.25, 0.75, 0.678]]}}, "notes_on_the_results": {"notes": ["Through its 4 Se and 2 Br, Cr shares edges with 6 Cr, and corners with 2 Cr (Cr–Se–Cr 162°).", "The strongest bonds, judged by their lengths, form layers, and the shortest contact between those is Br–Br at 3.78 Å.", "The formation energy is relative to antiferromagnetic bcc Cr, trigonal Se and solid Br₂.", "The crystal lies 9 meV per atom above another structure of this formula, one from our own calculations in space group P3m1. That structure has a formation energy of −0.951 eV per atom and 23.1 Å³ per atom, and is listed with 3 atoms in its primitive cell. On its own mesh of k-points, that structure's gap is 1.4 eV in r²SCAN+rVV10 (a full calculation may find another magnetic order, and a gap that differs by about 1 eV).", "The magnetic order is undecided, since the lowest states are too close to rank with confidence.", "The gap depends on the order: in r²SCAN+rVV10 and on the same k-points, another state, with opposed spins and no net moment, has a gap that is 0.15 eV wider.", "The band gap is indirect, from Γ to the zone-boundary point k = (0, 0, 0.5). Both edges of the gap belong to the majority spin. The least direct gap within one spin lies at a point near k = (0, 0, 0.2). Here k is in the reciprocal axes of the conventional cell."]}, "run_times": {"relaxation_and_ground_state": ["r²SCAN+rVV10 single point, 20 runs: from 7 s (6 atoms, 96 k-points, spin-polarised, light settings) to 29 s (12 atoms, 96 k-points, spin-polarised, light settings) on 4 vCPUs, summing to 4.8 min.", "r²SCAN+rVV10 relaxation, 4 runs (spin-polarised): from 23 s (6 atoms, 120 k-points, 4 steps) to 33 s (6 atoms, 120 k-points, 7 steps) on 4 vCPUs, summing to 1.8 min.", "r²SCAN+rVV10 single point with band energies, 3 runs (6 atoms, 280 k-points, spin-polarised): from 10 s (bands at 7 k-points) to 33 s (bands at 174 k-points) on 4 vCPUs, summing to 54 s.", "Together these used 30 vCPU-minutes."]}}